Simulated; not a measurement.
{"formula": "CrGa4", "space_group": "Im-3m", "property": "plasma frequency and Fermi velocity", "method": {"name": "r²SCAN", "program": "The DFT code and BoltzTraP2 26.3.1", "known_error": "In our tests on 28 metals, its plasma frequencies missed the measured ones by 13% in the median and were mostly too high, most of all in the magnets Fe and FeSn, at 1.7 and 2.6 times the measured."}, "notes": ["BoltzTraP2 interpolated the bands from 220 irreducible k-points. The sums over the Fermi surface are at 300 K, without spin–orbit coupling. The plasma frequency is Drude's, unscreened. All electrons are taken to have one mean free path λ, which isn't calculated. Correlations that make electrons heavier are left out."], "caution": "Some of these results are doubtful; see the notes after them.", "values": {"plasma_frequency_eV": 1.48, "rms_fermi_velocity_1e5_m_per_s": 4.36, "resistivity_times_mean_free_path_1e-16_ohm_m2": 110}, "structure": {"cell": {"a": 5.6}, "sites": [["Cr", "2a", 0, 0, 0], ["Ga", "8c", 0.25, 0.25, 0.25]], "relaxed_in": "r²SCAN", "starting_structure": "a calculated one from the Materials Project"}, "ground_state": {"method": "r²SCAN", "program": "dft", "energy_above_hull_meV_per_atom": 0, "magnetic_order": "none"}, "notes_on_the_results": {"notes": ["In this method it has few carriers, whose number rests on a slight overlap of the bands, so these figures are only rough."]}, "run_times": {"this_property": ["r²SCAN single point with band energies, 5 runs (5 atoms, 8×8×8 k-mesh): from 3 s (bands at 47 k-points) to 15 s (bands at 320 k-points) on 4 vCPUs, summing to 43 s.", "BoltzTraP2, band interpolation and Boltzmann transport, 3 runs (5 atoms, 5 bands): from 4 s (47 irreducible k-points) to 5 s (220 irreducible k-points) on 4 vCPUs (Intel Xeon), summing to 14 s.", "Together these used 3.8 vCPU-minutes."]}}